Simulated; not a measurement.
{"formula": "Cs2KHfOF5", "space_group": "I4mm", "property": "spin–orbit splittings at the band edges", "method": {"name": "r²SCAN with spin–orbit coupling", "program": "dft", "known_error": "In our tests on 11 semiconductors with no atom heavier than tellurium, r²SCAN's split-off energies were typically 5% under the measured ones (in Carrier and Wei, arXiv:cond-mat/0403409), while its gaps are usually too narrow, and its spin splittings have had only one test against measurement (Sakano et al., arXiv:1205.3005)."}, "notes": ["The bands, and so the gap, were made self-consistent with spin–orbit coupling, with no atom moved.", "The remaining notes are on the crystal's structure and ground state.", "The gap of a halide in r²SCAN is typically 25 to 35% too narrow, by our tests."], "values": {"r²SCAN_gap_without_the_coupling_eV": 5.49, "r²SCAN_gap_with_the_coupling_eV": 5.46, "valence_top_at": "Γ", "conduction_bottom_at": "Γ", "valence_spin_splitting_meV": 0, "valence_spin_splitting_coefficient_α_eV_Å": "under 0.05", "conduction_spin_splitting_meV": 0, "conduction_spin_splitting_coefficient_α_eV_Å": "under 0.05"}, "structure": {"cell": {"a": 6.53, "c": 9.342}, "sites": [["Cs", "4b", 0, 0.5, 0], ["K", "2a", 0, 0, 0.2427], ["Hf", "2a", 0, 0, 0.7622], ["O", "2a", 0, 0, 0.9621], ["F", "2a", 0, 0, 0.527], ["F", "8c", 0.2205, 0.2205, 0.7379]], "relaxed_in": "r²SCAN", "starting_structure": "a calculated one from the Alexandria database"}, "ground_state": {"method": "r²SCAN", "program": "dft", "energy_above_hull_meV_per_atom": 4, "magnetic_order": "none"}, "notes_on_the_results": {"notes": ["Without the coupling, the valence edge at Γ has three levels within 235 meV. With it, the second pair of levels there lies 37 meV lower than the first, and the third 279 meV lower. The closest fit to one threefold level has a split-off energy of 83 meV. That doesn't count as a value, since the fit misses one of the levels by 11 meV.", "Without the coupling, the conduction edge isn't a threefold level that lies clear of the other bands, so it gets no split-off energy.", "Spins at the valence edge: the band's two branches lie within 1 meV of each other. Near Γ they have no splitting that is linear in k, or one with a coefficient under 0.05 eV Å. The fit gives about 0.010, which is too small to be resolved here.", "Spins at the conduction edge: the band's two branches lie within 1 meV of each other. Near Γ they have no splitting that is linear in k, or one with a coefficient under 0.05 eV Å. The fit gives about 0.008, which is too small to be resolved here."]}, "run_times": {"this_property": ["r²SCAN+SOC single point with band energies (10 atoms, 75 k-points, with a search for the band edges over many further k-points): 32 s on 16 vCPUs (Intel Xeon)."]}}